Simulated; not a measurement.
{"formula": "Fr4Mn3F10", "space_group": "I4/mmm", "property": "Bader charges", "method": {"name": "r²SCAN+U (U = 1.7 eV on Mn), with Bader's analysis of the density", "program": "our DFT code", "known_error": "In our tests on over 100 crystals, our DFT code's and VASP's mean charges of an element differed by 0.01 e in the median, and by about 0.3 e at most, in perchlorates, where our DFT code's match a calculation with all the electrons."}, "notes": ["A Bader charge is not an oxidation state: in a salt it's usually smaller, and in an alloy it also counts how the atoms share the space.", "Our own script averages the atoms' charges, and gives any maximum of the density on a bond between two like atoms of a non-metal or metalloid to those atoms.", "The values leave out spin–orbit coupling.", "The remaining notes are on the crystal's structure and ground state.", "Nearly all the compounds of Fr from which the hull is built are copies of like elements' compounds, so a missing competing phase is likelier than usual.", "In our tests on five chlorides and bromides, the gap in r²SCAN with a U was up to 1.5 eV too narrow. We have tested no fluoride, whose gap may be several eV too narrow.", "r²SCAN+U can choose the wrong magnetic order, or give one to a crystal that really has none."], "values": {"mean_charges_e": {"Fr": 0.93, "Mn": 1.64, "F": -0.86}, "mean_basin_volumes_Å3": {"Fr": 34.7, "Mn": 10.3, "F": 14.4}}, "structure": {"cell": {"a": 4.384, "c": 32.681}, "sites": [["Fr", "4e", 0, 0, 0.2966], ["Fr", "4e", 0, 0, 0.4326], ["Mn", "2a", 0, 0, 0], ["Mn", "4e", 0, 0, 0.1337], ["F", "4c", 0, 0.5, 0], ["F", "4e", 0, 0, 0.0667], ["F", "4e", 0, 0, 0.1974], ["F", "8g", 0, 0.5, 0.1351]], "relaxed_in": "r²SCAN+U (U = 1.7 eV on Mn)", "starting_structure": "a guess, made by putting other elements into another crystal's structure, with its cell estimated from like compounds, by learned potentials and a fit to DFT's volumes"}, "ground_state": {"method": "r²SCAN+U", "program": "our DFT code", "energy_above_hull_meV_per_atom": 10, "magnetic_order": "antiferromagnetic"}, "run_times": {"this_property": ["Our DFT code, r²SCAN+U single point with Bader charges (34 atoms, 72 k-points, spin-polarised): 2.6 min on 16 vCPUs (Intel Xeon)."]}}